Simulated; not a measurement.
{"fragment": "SiH3N(CH3)2", "formula": "SiC2H9N", "covered_by": "F*, 8 in the cell, or 5.1 a nm²", "face": "PtSi(011)", "about": "Part of a network of reactions for the thermal atomic layer deposition of PtSi on itself. The slab was cut from the crystal at rev-vdW-DF2's lattice (a = 5.657, b = 3.626, c = 5.967 Å), and is 8.2 Å thick, with its lowest 50% of atoms held and Si outermost. In rev-vdW-DF2 it had the lowest surface energy of 37 endings of 9 low-index faces that aren't polar, each in its smallest cell, at chemical potentials midway between those of the film's equilibria with its two neighbouring solids. In rev-vdW-DF2's tests of this slab with Cl, CO and an adatom, a finer k-mesh than the energies' moved an energy of adsorption by up to 0.02 eV (1.4%), and more held layers by 0.11 eV (9.7%), where the percentages are of those energies' mean size.", "method": "Plane-wave PAW DFT in our DFT code. rev-vdW-DF2 made the structures and vibrations, from starts that learned potentials proposed, and r²SCAN+rVV10, optB88-vdW and RPBE are single points on those structures. optB88-vdW is close kin to rev-vdW-DF2, so their agreement shows little. RPBE has no dispersion, so it binds large fragments too weakly, to the slab and to each other. A star marks what is adsorbed. Energies are electronic, with no zero-point energy unless they say so. PET-MAD ran with D3 dispersion. The slab is Pt48Si48, with its lowest 48 atoms held, in a cell of 1.58 nm² by 27.5 Å, with a dipole correction. Its k-mesh is 2×2 shifted for structures and 2×2 shifted for energies, which are extrapolated from a Gaussian smearing of 0.2 eV. Each energy had a search for lower electronic states. rev-vdW-DF2's also tested for a magnet, and the other methods have spin only where it found one. In a bond or a structure the slab's atoms are marked (s) and the layer's (l), and z is from the slab's highest atom under the layer alone. Atoms count as bonded within 1.22 times the sum of their covalent radii plus 0.1 Å, and hollows of different stacking aren't told apart. Wavenumbers are with the slab held still, so by the reduced mass the stretch of a bond to one of its atoms is too low, by up to about half where that atom is much the lighter. The layer is held still too, so the stretch of a heavy atom's bond to one of its light atoms can be several times too low. The layer's copies are spectators, and whatever the equation names is added to them. Every structure has that same count, which stay whole on the slab but are arranged anew, and its energy is taken against the layer alone, as its own search arranged it, which needn't be the lowest way. What is added can squeeze the spectators into the rest of a small cell, which can cost more than on a wide face at this coverage. Only a metal atom that is added, bare or in a complex, may bond to spectators, and not if one of its ligands is their like. Any other bond to one counts as another species, and so as another step. Whether such a layer would form, or last at a process's temperature, isn't tested here.", "the_layer_alone_in_rev-vdW-DF2": {"copies_by_their_bonds": {"F to 1 Si": 8}}, "known_errors": ["Against 9 binding energies of H, O and small molecules on Ru, Rh and Ir, derived from measurements, the mean absolute error was 0.33 eV (29% of the mean size) in rev-vdW-DF2, 0.49 (43%) in r²SCAN+rVV10, 0.33 (29%) in optB88-vdW and 0.29 (25%) in RPBE. In rev-vdW-DF2, all of them were too strong. RPBE's error is mostly that of NH₃ and two alkanes, which it binds too weakly or not at all. In rev-vdW-DF2, 7 differences between them of over 0.2 eV (0.61 on average) were 25% off, and 100% had the right sign. So rev-vdW-DF2 missed our pass mark (0.2 eV and 25%, with differences under 50% off and 85% right in sign). Trends between faces are barely tested. No measured case had a halogen, a precursor or a large ligand, or was on Mo or a compound.", "That check is of clean faces. Among spectators only two values were checked, water's binding among O on Ru and CO's barrier to burning among O on Rh (with 0.44 of a layer, against the measured 0.5), and the mean absolute error was 0.18 eV (20% of the mean size) in rev-vdW-DF2, 0.33 (37%) in r²SCAN+rVV10, 0.18 (21%) in optB88-vdW and 0.27 (30%) in RPBE. These are too few for a pass.", "A lower arrangement may exist. A fragment that is no step's reactant has seldom had such a start.", "Of 161 random states and tops on covered faces, a search twice as long from another seed found one lower by over 0.1 eV for 29 (18%), by 1.12 eV at most, and only a higher one for 25. It found one for 1 of the 2 that had none.", "In 14 random cases with no spin in the narrower cells, VASP's r²SCAN+rVV10 gave the saddles' heights over their two ends within 0.008 eV of this program's on average (1.0% of their mean size), and 0.04 eV at worst."], "search": "The learned potential PET-MAD relaxed 56 starts, and then 32 changes to the lowest. The starts brought the free molecule down onto the layer or into a hole in it, or took its poses from the clean face, so a lower form may lie behind a barrier. Some were set aside, as one of the slab's atoms left its site (21 starts); a spectator rose out of contact with the slab (3 starts). Another learned potential relaxed the lowest again. DFT relaxed 5 of the proposed structures.", "reaction": "SiH3N(CH3)2(g) → SiH3N(CH3)2*", "its_energy_eV": {"covered": {"rev-vdW-DF2": -0.7, "r²SCAN+rVV10": -0.79, "optB88-vdW": -0.78, "RPBE": 0.1, "range": "0.89 eV, 150% of their mean size (0.09 eV without RPBE)", "signs": "differ, but only by RPBE's"}, "clean": {"rev-vdW-DF2": -1.39, "r²SCAN+rVV10": -1.63, "optB88-vdW": -1.43, "RPBE": -0.31}}, "rise_from_the_clean_face_eV": {"rev-vdW-DF2": 0.68, "r²SCAN+rVV10": 0.84, "optB88-vdW": 0.65, "RPBE": 0.41, "range": "0.43 eV, 67% of their mean size (0.19 eV without RPBE)", "signs": "agree"}, "in_rev-vdW-DF2": {"bonded": "H to 1 Pt", "bonded_on_the_clean_face": "N to 1 Si", "bonds_to_the_slab_Å": {"H12–Pt(s)": [1.88]}, "own_bonds_Å": {"C1–N5": 1.46, "N5–C6": 1.46, "N5–Si10": 1.7, "Si10–H11": 1.48, "Si10–H12": 1.63, "Si10–H13": 1.48}, "bader_charge_e": 0.34, "bader_charges_e": {"C1": 0.35, "N5": -1.44, "C6": 0.35, "Si10": 2.68}, "work_function_eV": {"the_layer_alone": 6.17, "with_it": 5.13}, "wavenumbers_cm-1": "34 51 70 107 127 153 220 238 300 306 367 373 654 673 706 765 842 886 998 1051 1080 1129 1166 1280 1403 1423 1426 1435 1447 1472 1559 2182 2221 2912 2916 2959 2965 3030 3032", "to_the_nearest_spectators_Å": ["Si10–F(l) 3.07", "Si10–F(l) 3.28", "H11–F(l) 3.30"], "structure_Å": "C1 0.00 0.00 4.40; H2 -0.32 0.97 4.01; H3 -0.09 0.01 5.50; H4 1.06 -0.14 4.15; N5 -0.83 -1.07 3.86; C6 -0.48 -2.39 4.36; H7 0.55 -2.67 4.09; H8 -0.57 -2.40 5.46; H9 -1.15 -3.15 3.94; Si10 -1.92 -0.82 2.58; H11 -2.41 0.58 2.60; H12 -1.30 -0.91 1.07; H13 -2.89 -1.94 2.54; Pt(s) -0.88 -0.99 -0.75; F(l) -4.77 -0.33 1.55; F(l) 0.97 0.41 1.61; F(l) -4.02 3.27 1.58"}, "run_times": ["a search for a fragment's layers with the learned potential PET-MAD (120 atoms): 4,439 s on 16 vCPUs (AMD EPYC).", "anneals by molecular dynamics, and relaxations with a learned potential, and not DFT (104 atoms): 102 s on one shared H100.", "relaxations with a learned potential, and not DFT, 2 runs (104 to 117 atoms): 1 to 4 s each on one shared H100.", "rev-vdW-DF2 relaxation of a slab in our DFT code, 7 runs (104 to 117 atoms): 104 to 580 s each on 16 vCPUs (AMD EPYC, Intel Xeon).", "rev-vdW-DF2 single point on a slab in our DFT code, with a search for lower electronic states, 4 runs (104 to 117 atoms): 37 to 1,791 s each on 16 vCPUs (AMD EPYC, Intel Xeon).", "a search for a fragment's poses with the learned potential PET-MAD (109 atoms): 1,189 s on 16 vCPUs (Intel Xeon).", "a search for a fragment's poses among spectators with the learned potential PET-MAD (117 atoms): 364 s on 16 vCPUs (AMD EPYC).", "r²SCAN+rVV10 single point on a slab in our DFT code, with a search for lower electronic states, 2 runs (104 to 117 atoms): 185 to 265 s each on 16 vCPUs (AMD EPYC, Intel Xeon).", "optB88-vdW single point on a slab in our DFT code, with a search for lower electronic states, 2 runs (104 to 117 atoms): 48 to 120 s each on 16 vCPUs (AMD EPYC, Intel Xeon).", "RPBE single point on a slab in our DFT code, with a search for lower electronic states, 2 runs (104 to 117 atoms): 48 to 148 s each on 16 vCPUs (Intel Xeon).", "rev-vdW-DF2 force constants of an adsorbate by finite differences in our DFT code, 3 runs (117 atoms): 846 to 1,902 s each on 16 vCPUs (Intel Xeon)."]}